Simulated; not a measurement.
{"formula": "La2ZnSn", "space_group": "P4/mmm", "property": "relaxed structure and formation energy", "method": {"name": "r²SCAN", "program": "dft", "known_error": "On alloys and other crystals with few anions or none in our tests, it missed measured formation enthalpies by 0.05 eV per atom and volumes by 1.5% on average. Its competing phases and elements may have used any of our builds. Put on one zero, their energies agreed within 0.13 meV per atom in nine of ten, but about one magnetic run in fifty ended in another state."}, "notes": ["A learned potential took the relaxation's first steps, and DFT finished it. No distortion of lower symmetry was looked for, except any that an order of spins or orbitals brings, so the crystal may be unstable against one.", "The values with spin–orbit coupling rest on a further run, with no atom moved. All the others leave it out.", "The hull is built from a list of measured and predicted phases of these elements, in the same method. Most of those were relaxed by a learned potential and then loosely by DFT, which in a few left the potential's cell as it was.", "The states at the Fermi level are averaged over about 0.1 eV.", "The formation energy is relative to double hcp La, hcp Zn and grey Sn.", "r²SCAN puts grey tin, the reference for Sn, about 0.1 eV per atom too far below white tin, the metal (against the real difference in Mehl et al., arXiv:2010.07168). So a metal's formation energy can be about 0.1 eV too high for each Sn atom, as our fit to measured intermetallics also finds, with a wide scatter. That changes its energy above the hull only where elemental Sn is a competing phase."], "structure": {"cell": {"a": 5.261, "c": 4.179}, "sites": [["La", "2e", 0, 0.5, 0.5], ["Zn", "1a", 0, 0, 0], ["Sn", "1c", 0.5, 0.5, 0]], "relaxed_in": "r²SCAN", "before_relaxation": {"source": "a calculated one from the Alexandria database", "space_group": "P4/mmm", "cell": {"a": 5.262, "c": 4.175}, "sites": [["La", "2e", 0, 0.5, 0.5], ["Zn", "1a", 0, 0, 0], ["Sn", "1c", 0.5, 0.5, 0]]}}, "values": {"formation_energy_eV_per_atom": -0.594, "energy_above_hull_meV_per_atom": 104, "cohesive_energy_eV_per_atom": 3.74, "band_gap_eV": 0.0, "states_at_fermi_level_per_eV_per_atom": 0.6, "unenhanced_sommerfeld_coefficient_mJ_per_K2_per_mol_of_atoms": 1.4, "density_g_per_cm3": 6.63, "volume_Å3_per_atom": 28.92, "magnetic_order": "none", "formation_energy_with_spin_orbit_eV_per_atom": -0.596, "band_gap_with_spin_orbit_eV": 0.0, "states_at_fermi_level_with_spin_orbit_per_eV_per_atom": 0.6, "dimensions_of_bonding": 3, "is_polar": false, "nearest_neighbours_Å": {"La–Sn": 3.36, "La–Zn": 3.36}, "neighbours": {"La": "4 Zn at 3.36 Å, 4 Sn at 3.36 Å and 4 La at 3.72 Å", "Zn": "8 La at 3.36 Å", "Sn": "8 La at 3.36 Å"}, "shortest_distances_of_other_pairs_Å": {"Zn–Sn": 3.72}, "lowest_mixture_of_other_formulas": [{"formula": "LaZn2", "space_group": "Imma", "share_of_atoms": 0.375, "formation_energy_eV_per_atom": -0.4, "structure_is_from": "the Materials Project"}, {"formula": "La5Sn3", "space_group": "P6_3/mcm", "share_of_atoms": 0.333, "formation_energy_eV_per_atom": -0.832, "structure_is_from": "the Materials Project"}, {"formula": "La4Sn3", "space_group": "I-43d", "share_of_atoms": 0.292, "formation_energy_eV_per_atom": -0.931, "structure_is_by_analogy": true}], "energy_above_that_mixture_meV_per_atom": 104}, "notes_on_the_results": {"notes": ["Another structure of this formula, one built by analogy with a form of Pm₂ZnSn, in space group Fm-3m, lies 3 meV per atom below the crystal, which counts as a tie, and has nearly the same volume.", "No lower state came from starting with parallel or opposed spins."]}, "run_times": {"relaxation_and_ground_state": ["The learned potential PET-MAD, first guess at the structure, which DFT may not use (4 atoms): 11 s on 4 vCPUs (AMD EPYC).", "r²SCAN single point, 12 runs: from 5 s (4 atoms, 384 k-points, light settings) to 19 s (8 atoms, 160 k-points, spin-polarised, light settings) on 4 vCPUs (Intel Xeon), summing to 2.1 min.", "r²SCAN relaxation (4 atoms, 320 k-points, 6 steps): 18 s on 4 vCPUs (Intel Xeon).", "r²SCAN relaxation (4 atoms, 1,782 k-points, 4 steps): 19 s on 16 vCPUs (Intel Xeon).", "r²SCAN single point with band energies (4 atoms, 384 k-points, bands at 193 k-points): 14 s on 4 vCPUs (Intel Xeon).", "r²SCAN single point with density of states (4 atoms, 1,372 k-points): 25 s on 4 vCPUs (Intel Xeon).", "r²SCAN+SOC single point with density of states (4 atoms, 1,372 k-points): 26 s on 16 vCPUs (Intel Xeon).", "Together these used 25 vCPU-minutes."]}}